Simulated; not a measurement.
{"formula": "LiCuO", "space_group": "I4/mmm", "property": "lattice thermal conductivity", "of": {"temperature_K": 600}, "method": {"name": "the phonons' Boltzmann equation with three-phonon, four-phonon and isotope scattering, and wave-like tunnelling between branches, on forces from r²SCAN", "program": "The DFT code, phono3py 4.13 and FourPhonon 1.3, with our own scripts for the force constants", "known_error": "In our tests near 300 K, some in PBEsol, crystals that were too anharmonic for this method or had imaginary modes came out at 0.3 to 4 times the measured value."}, "notes": ["Wavevectors q are in the reciprocal axes of the conventional cell.", "The remaining notes are on the crystal's structure and ground state.", "r²SCAN puts Cu's and Ag's filled d levels too high, so such a compound's gap is typically 0.8 to 1.5 eV too narrow, and can close."], "caution": "Some of these results are doubtful; see the notes after them.", "values": {"conductivity_W_per_m_K": null}, "structure": {"cell": {"a": 8.394, "c": 3.824}, "sites": [["Li", "8i", 0.3518, 0, 0], ["Cu", "8h", 0.3412, 0.3412, 0], ["O", "8j", 0.1904, 0.5, 0]], "relaxed_in": "r²SCAN", "starting_structure": "a measured one from the Crystallography Open Database"}, "ground_state": {"method": "r²SCAN", "program": "dft", "energy_above_hull_meV_per_atom": 0, "magnetic_order": "none"}, "notes_on_the_results": {"notes": ["The conductivity isn't settled, since in displacements as large as thermal motion's at 600 K the cubic forces are 31.5% of the harmonic ones, and we trust force constants of the lattice at rest only up to 30%. Its phonons' widths are on average 6.4% of their frequencies. The fitted force constants give no imaginary phonon.", "The solution itself came to 3.04 W/(m K), as a mean over directions. That and the figures below may be far off, and count as no values. In our tests, crystals that were too anharmonic mostly came out at 0.4 to 0.9 times their measured conductivities, but CuI at 4 times. The force constants were fitted to the forces in 76 randomly displaced supercells, with Born charges found by perturbation theory with r²SCAN.", "By direction, the solution came to 3.18 W/(m K) in the plane of a and b, and 2.76 along c.", "The heat capacity is 3.44 MJ/(m³ K). In displacements as large as classical thermal motion's, the cubic forces are 31% of the harmonic ones. The strongest bonds set that figure, which says little of a loosely held atom. Over all the modes, most of which carry little heat, the phonons' widths are on average 6.4% of their frequencies, and would be 3.5% without four-phonon scattering. Four-phonon collisions make 25% of the scattering of those that carry the heat.", "Half of the heat is carried by phonons below 59 cm⁻¹, and nine tenths below 228, in a spectrum that reaches 676. Half is carried by free paths of over 18 nm, in modes that hold 0.81% of the heat capacity. Half is carried by phonons that are faster than 2.6 km/s, and half by those that live longer than 5.4 ps. These medians follow whichever modes still carry the heat, so more scattering can raise them.", "By frequency, in steps of 50 cm⁻¹ from zero, the shares of the heat are 40, 36, 7, 4, 4, 3 and 2%, with 4% above 350. By branch, counted from the lowest at each wavevector, the first 6 carry 41, 21, 13, 1, 0 and 0%, and the other 30 together 23%.", "These are the 8 modes with the largest shares of the heat on this mesh of 650 wavevectors, each with its number of equivalent wavevectors, its frequency, speed and lifetime, and their joint share: branch 1 at q = (1/5, 0, 0), ×4, 20 cm⁻¹, 2.5 km/s, 85 ps, 7.9%; branch 3 at q = (1/5, 0, 0), ×4, 45 cm⁻¹, 5.5 km/s, 10 ps, 4.4%; branch 1 at q = (1/5, 1/5, 0), ×4, 27 cm⁻¹, 2.4 km/s, 46 ps, 3.0%; branch 3 at q = (1/5, 0, 1/13), ×8, 53 cm⁻¹, 4.9 km/s, 5.2 ps, 2.8%; branch 2 at q = (0, 0, 1/13), ×2, 17 cm⁻¹, 2.5 km/s, 77 ps, 2.6%; branch 1 at q = (0, 0, 1/13), ×2, 17 cm⁻¹, 2.5 km/s, 77 ps, 2.6%; branch 1 at q = (1/5, 1/5, 1/13), ×8, 34 cm⁻¹, 2.7 km/s, 16 ps, 2.4%; branch 2 at q = (2/5, 1/5, 1/13), ×16, 59 cm⁻¹, 3.6 km/s, 5.4 ps, 2.3%. The modes nearest Γ also stand for the longer waves that the mesh misses, so their shares, and those of the lowest frequencies, depend on the mesh. The four-phonon rates are sampled at random, so the lifetime and share of a mode that is scattered mostly that way can be far off.", "It would be 48% higher without four-phonon scattering, 1% higher with one isotope of each element, and the same by relaxation times, which treat every collision as resisting the flow. Tunnelling between modes gives 13% of it, or 0.40 W/(m K), which is left out of the shares of the heat above. Our own correction for the longest sound waves, which phono3py's mesh samples poorly, gives 12% of the conductivity. In grains of 100 nm, whose walls scatter every phonon, it is 2.39 W/(m K), or 79% as much. That includes 0.40 W/(m K) of tunnelling, which was calculated again with the walls' scattering added to the modes' widths. Of the heat in those grains, tunnelling aside, half is carried below 68 cm⁻¹ and nine tenths below 265, and the lowest three branches carry 68%. With tunnelling, the conductivity within such a grain is 2.48 W/(m K) along a, 2.48 along b and 2.22 along c. Tunnelling isn't calculated again for the mean values without four-phonon scattering and with one isotope of each element, but is held at 0.40 W/(m K).", "By the fitted force constants, the lowest optical mode at Γ is 99 cm⁻¹, moving the atoms mostly perpendicular to c, with 99% of its kinetic energy on Cu; and the lowest mode of the waves that double the cell, at q = (1/2, 1/2, 0), is 54 cm⁻¹, moving the atoms mostly along c, with 67% of its kinetic energy on Cu and 23% on O. A mode can be low because its atoms are heavy, so these shares needn't show which atom is held most loosely.", "At 600 K its phonons are strongly damped. Heat then also shifts their frequencies, which is left out, and can change the value by a third or more.", "A separate calculation of its harmonic spectrum, by frozen waves, found no imaginary mode at its own wavevectors."]}, "run_times": {"this_property": ["Drawing of randomly displaced supercells: 2 s on 4 vCPUs (AMD EPYC).", "r²SCAN single point, 62 runs: from 7 s (60 atoms, 9 k-points) to 39 s (60 atoms, 32 k-points) on 16 vCPUs, summing to 12 min.", "r²SCAN single point, 18 runs: from 13 s (36 atoms, 2×2×2 k-mesh) to 25 s (36 atoms, 18 k-points) on 4 vCPUs (AMD EPYC), summing to 6.4 min.", "r²SCAN DFPT permittivity and Born charges with their ground state (12 atoms, 160 k-points, further k-points of its own for the field's response): 12 s on 16 vCPUs (AMD EPYC).", "phono3py and FourPhonon, phonon Boltzmann transport with three-phonon scattering and randomly sampled four-phonon processes, after a fit of force constants to given forces (12 atoms, 650 three-phonon q-points): 2.7 min on 16 vCPUs (AMD EPYC).", "Together these used 4.3 vCPU-hours."]}}